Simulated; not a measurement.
{"formula": "MoO3", "space_group": "P4/nmm", "property": "Bader charges", "method": {"name": "r²SCAN, with Bader's analysis of the density", "program": "our DFT code", "known_error": "In our tests on over 100 crystals, our DFT code's and VASP's mean charges of an element differed by 0.01 e in the median, and by about 0.3 e at most, in perchlorates, where our DFT code's match a calculation with all the electrons."}, "notes": ["Sites are numbered by element in the order of the structure's list, and are given only where an element's atoms differ by 0.05 e or more.", "A Bader charge is not an oxidation state: in a salt it's usually smaller, and in an alloy it also counts how the atoms share the space.", "Our own script averages the atoms' charges, and gives any maximum of the density on a bond between two like atoms of a non-metal or metalloid to those atoms."], "caution": "The crystal's structure or ground state is in some doubt; see the notes after the results.", "values": {"mean_charges_e": {"Mo": 2.9, "O": -0.97}, "charges_of_unlike_sites_e": {"O1": -0.86, "O2": -1.02}, "mean_basin_volumes_Å3": {"Mo": 9.0, "O": 15.2}}, "structure": {"origin_choice": 2, "cell": {"a": 5.25, "c": 4.126}, "sites": [["Mo", "2c", 0.25, 0.25, 0.0866], ["O", "2c", 0.25, 0.25, 0.4979], ["O", "4d", 0, 0, 0]], "relaxed_in": "r²SCAN", "starting_structure": "a calculated one from the Alexandria database"}, "ground_state": {"method": "r²SCAN", "program": "our DFT code", "energy_above_hull_meV_per_atom": 29, "magnetic_order": "none"}, "notes_on_the_results": {"notes": ["The basins leave out 4% of the cell, where the density is under 0.001 electrons per bohr³.", "The remaining notes are on the crystal's structure and ground state.", "The crystal lies 29 meV per atom above another structure of this formula, one from the Materials Project in space group P2_1/c.", "In r²SCAN, a gap as narrow as this crystal's is often half the real one, or less."]}, "run_times": {"this_property": ["Our DFT code, r²SCAN single point with Bader charges (8 atoms, 300 k-points): 5 s on 4 vCPUs (AMD EPYC)."]}}